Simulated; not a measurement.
{"formula": "Gd6MoO12", "space_group": "R-3", "property": "infrared spectrum", "method": {"name": "r²SCAN, from the harmonic vibrations at Γ and the Born charges, with those charges from Berry phases, and with the electronic permittivity in HSE06", "program": "dft", "known_error": "In our tests of r²SCAN on 200 measured infrared and Raman lines of 41 crystals, half of the frequencies were within 1.6% and nine in ten within 7%, soft ones worst, but no intensity was compared with a measurement; none of those tests was on a magnet."}, "notes": ["In our tests HSE06's electronic permittivity was 5% below the measured one in MnO, and 7 to 25% below PBEsol+U's in four oxides.", "By symmetry, the optical modes are 9Ag + 9Eg, seen in Raman spectra alone; and 9Au + 9Eu, seen in infrared spectra alone.", "Only a few kinds of bond are examined in naming a mode's motion, so it may also stretch others.", "The lines are at their harmonic, transverse frequencies. Stability away from Γ wasn't calculated. Intensities are areas, averaged over directions and for a mole of the formula as it's written. A relative one has the largest as 100, and is null where symmetry forbids the line. Brackets give the direction of the field that is absorbed. Only the main shares of the kinetic energy are given.", "The remaining notes are on the crystal's structure and ground state.", "The gap in r²SCAN is typically 20 to 30% too narrow, by our tests.", "r²SCAN can choose the wrong magnetic order, or give one to a crystal that really has none."], "structure": {"cell": {"a": 9.884, "c": 9.473}, "sites": [["Gd", "18f", 0.0445, 0.2563, 0.6447], ["Mo", "3a", 0, 0, 0], ["O", "18f", 0.0342, 0.2243, 0.4014], ["O", "18f", 0.0392, 0.1812, 0.8895]], "relaxed_in": "r²SCAN", "starting_structure": "a guess, made by putting other elements into another crystal's structure, and relaxing or resizing it with learned potentials"}, "values": {"infrared_active_lines": 18, "strongest_line_cm-1": 312, "its_intensity_km_per_mol": 6510, "total_intensity_km_per_mol": 21862, "highest_polar_longitudinal_frequency_cm-1": 682, "lines": [{"frequency_cm-1": 84, "symmetry": "Eg", "relative_intensity": null, "raman_active": true, "kinetic_energy": "Gd 94%"}, {"frequency_cm-1": 95, "symmetry": "Au (∥ c)", "relative_intensity": 0, "raman_active": false, "kinetic_energy": "Gd 96%"}, {"frequency_cm-1": 100, "symmetry": "Eu (⊥ c)", "relative_intensity": 16, "raman_active": false, "kinetic_energy": "Gd 85%"}, {"frequency_cm-1": 109, "symmetry": "Ag", "relative_intensity": null, "raman_active": true, "kinetic_energy": "Gd 98%"}, {"frequency_cm-1": 120, "symmetry": "Eg", "relative_intensity": null, "raman_active": true, "kinetic_energy": "Gd 97%"}, {"frequency_cm-1": 127, "symmetry": "Ag", "relative_intensity": null, "raman_active": true, "kinetic_energy": "Gd 97%"}, {"frequency_cm-1": 140, "symmetry": "Eu (⊥ c)", "relative_intensity": 27, "raman_active": false, "kinetic_energy": "O 49%, Gd 35%, Mo 16%"}, {"frequency_cm-1": 164, "symmetry": "Ag", "relative_intensity": null, "raman_active": true, "kinetic_energy": "Gd 87%"}, {"frequency_cm-1": 169, "symmetry": "Eu (⊥ c)", "relative_intensity": 0, "raman_active": false, "kinetic_energy": "Gd 78%"}, {"frequency_cm-1": 171, "symmetry": "Au (∥ c)", "relative_intensity": 4, "raman_active": false, "kinetic_energy": "Mo 58%, O 21%, Gd 21%", "motion": "shifts MoO₆ groups"}, {"frequency_cm-1": 187, "symmetry": "Au (∥ c)", "relative_intensity": 0, "raman_active": false, "kinetic_energy": "Gd 94%"}, {"frequency_cm-1": 189, "symmetry": "Eg", "relative_intensity": null, "raman_active": true, "kinetic_energy": "Gd 55%, O 45%"}, {"frequency_cm-1": 232, "symmetry": "Eg", "relative_intensity": null, "raman_active": true, "kinetic_energy": "O 56%, Gd 44%"}, {"frequency_cm-1": 238, "symmetry": "Eu (⊥ c)", "relative_intensity": 7, "raman_active": false, "kinetic_energy": "O 84%", "motion": "bends MoO₆ groups"}, {"frequency_cm-1": 238, "symmetry": "Ag", "relative_intensity": null, "raman_active": true, "kinetic_energy": "O 85%, Gd 15%", "motion": "turns MoO₆ groups"}, {"frequency_cm-1": 253, "symmetry": "Au (∥ c)", "relative_intensity": 29, "raman_active": false, "kinetic_energy": "O 91%", "motion": "bends MoO₆ groups"}, {"frequency_cm-1": 301, "symmetry": "Au (∥ c)", "relative_intensity": 55, "raman_active": false, "kinetic_energy": "O 87%", "motion": "stretches Gd–O"}, {"frequency_cm-1": 312, "symmetry": "Eu (⊥ c)", "relative_intensity": 100, "raman_active": false, "kinetic_energy": "O 67%, Mo 24%"}, {"frequency_cm-1": 321, "symmetry": "Eg", "relative_intensity": null, "raman_active": true, "kinetic_energy": "O 96%", "motion": "stretches Gd–O"}, {"frequency_cm-1": 337, "symmetry": "Ag", "relative_intensity": null, "raman_active": true, "kinetic_energy": "O 100%", "motion": "stretches Gd–O"}, {"frequency_cm-1": 347, "symmetry": "Eu (⊥ c)", "relative_intensity": 30, "raman_active": false, "kinetic_energy": "O 81%, Mo 16%", "motion": "stretches Gd–O"}, {"frequency_cm-1": 364, "symmetry": "Eg", "relative_intensity": null, "raman_active": true, "kinetic_energy": "O 96%", "motion": "stretches Gd–O"}, {"frequency_cm-1": 365, "symmetry": "Au (∥ c)", "relative_intensity": 2, "raman_active": false, "kinetic_energy": "O 95%", "motion": "stretches Gd–O"}, {"frequency_cm-1": 372, "symmetry": "Au (∥ c)", "relative_intensity": 0, "raman_active": false, "kinetic_energy": "O 91%", "motion": "bends MoO₆ groups"}, {"frequency_cm-1": 394, "symmetry": "Eu (⊥ c)", "relative_intensity": 25, "raman_active": false, "kinetic_energy": "O 88%", "motion": "stretches Gd–O"}, {"frequency_cm-1": 400, "symmetry": "Ag", "relative_intensity": null, "raman_active": true, "kinetic_energy": "O 100%", "motion": "bends MoO₆ groups"}, {"frequency_cm-1": 423, "symmetry": "Eg", "relative_intensity": null, "raman_active": true, "kinetic_energy": "O 99%", "motion": "bends MoO₆ groups"}, {"frequency_cm-1": 439, "symmetry": "Ag", "relative_intensity": null, "raman_active": true, "kinetic_energy": "O 99%", "motion": "stretches Gd–O"}, {"frequency_cm-1": 459, "symmetry": "Au (∥ c)", "relative_intensity": 5, "raman_active": false, "kinetic_energy": "O 98%", "motion": "stretches Gd–O"}, {"frequency_cm-1": 506, "symmetry": "Ag", "relative_intensity": null, "raman_active": true, "kinetic_energy": "O 99%", "motion": "stretches Gd–O"}, {"frequency_cm-1": 507, "symmetry": "Eu (⊥ c)", "relative_intensity": 17, "raman_active": false, "kinetic_energy": "O 98%", "motion": "stretches Gd–O"}, {"frequency_cm-1": 532, "symmetry": "Eg", "relative_intensity": null, "raman_active": true, "kinetic_energy": "O 100%", "motion": "stretches Mo–O antisymmetrically"}, {"frequency_cm-1": 551, "symmetry": "Au (∥ c)", "relative_intensity": 6, "raman_active": false, "kinetic_energy": "O 96%", "motion": "stretches Gd–O"}, {"frequency_cm-1": 564, "symmetry": "Eu (⊥ c)", "relative_intensity": 11, "raman_active": false, "kinetic_energy": "O 98%", "motion": "stretches Gd–O"}, {"frequency_cm-1": 620, "symmetry": "Eg", "relative_intensity": null, "raman_active": true, "kinetic_energy": "O 99%", "motion": "stretches Gd–O"}, {"frequency_cm-1": 747, "symmetry": "Ag", "relative_intensity": null, "raman_active": true, "kinetic_energy": "O 100%", "motion": "stretches Mo–O symmetrically"}]}, "ground_state": {"method": "r²SCAN", "program": "dft", "energy_above_hull_meV_per_atom": 0, "magnetic_order": "antiferromagnetic"}, "notes_on_the_results": {"notes": ["The Born charges, as means over directions and each element's atoms, are 4.06 for Gd, 7.97 for Mo and −2.70 for O. A line's dipole needn't follow from the mean Born charges, since their principal values run from −4.61 to −1.64 for O."]}, "run_times": {"this_property": ["r²SCAN finite-difference Γ-point phonons with their ground state (19 atoms, 4×4×4 k-mesh, spin-polarised): 18 min on 16 vCPUs (AMD EPYC).", "r²SCAN single point with Berry-phase polarisation, 20 runs (19 atoms, 5×5×5 k-mesh, spin-polarised): 82 s to 4.8 min each on 16 vCPUs (AMD EPYC), summing to 62 min.", "r²SCAN single point with Berry-phase polarisation, with its SCF unconverged (19 atoms, 5×5×5 k-mesh, spin-polarised): 44 min on 16 vCPUs (AMD EPYC).", "HSE06 single point (19 atoms, 3×3×3 k-mesh, spin-polarised): 69 s on 16 vCPUs (AMD EPYC).", "HSE06 DFPT permittivity and Born charges with their ground state (19 atoms, 3×3×3 k-mesh, spin-polarised): 10 min on 32 vCPUs (AMD EPYC).", "Together these used 39 vCPU-hours."]}}